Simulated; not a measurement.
{"formula": "Sr2ZnSnN", "space_group": "P2_1/m", "property": "plasma frequency and Fermi velocity", "method": {"name": "r²SCAN+rVV10", "program": "The DFT code and BoltzTraP2 26.3.1", "known_error": "In our tests on 28 metals, its plasma frequencies missed the measured ones by 13% in the median and were mostly too high, most of all in the magnets Fe and FeSn, at 1.7 and 2.6 times the measured."}, "notes": ["BoltzTraP2 interpolated the bands from 612 irreducible k-points. The sums over the Fermi surface are at 300 K, without spin–orbit coupling. The plasma frequency is Drude's, unscreened. All electrons are taken to have one mean free path λ, which isn't calculated. Correlations that make electrons heavier are left out."], "caution": "Some of these results are doubtful; see the notes after them.", "values": {"plasma_frequency_eV": 2.54, "rms_fermi_velocity_1e5_m_per_s": 3.78, "resistivity_times_mean_free_path_1e-16_ohm_m2": 41.8, "lowest_plasma_frequency_eV": 0.77, "highest_plasma_frequency_eV": 4.21, "resistivity_times_mean_free_path_along_best_axis_1e-16_ohm_m2": 19.0, "resistivity_times_mean_free_path_along_worst_axis_1e-16_ohm_m2": 138}, "structure": {"cell": {"a": 7.39, "b": 3.879, "c": 9.308, "beta": 109.75}, "sites": [["Sr", "2e", 0.1868, 0.25, 0.3624], ["Sr", "2e", 0.1911, 0.25, 0.9717], ["Zn", "2e", 0.5579, 0.25, 0.7616], ["Sn", "2e", 0.6997, 0.25, 0.3046], ["N", "2e", 0.83, 0.25, 0.835]], "relaxed_in": "r²SCAN+rVV10", "starting_structure": "a calculated one from the Alexandria database"}, "ground_state": {"method": "r²SCAN+rVV10", "program": "dft", "energy_above_hull_meV_per_atom": 30, "magnetic_order": "none"}, "notes_on_the_results": {"notes": ["The plasma frequency is 4.21 eV along b, 1.07 at 3° from the normal to the bc plane and 0.77 at 3° from c, with a root mean square of 2.54. On their own k-mesh, these sums have 0.44 states per eV and atom at the Fermi level.", "The resistivity times λ is 19.0 × 10⁻¹⁶ Ω m² along b, 84.0 at 2° from the normal to the bc plane and 138 at 2° from c, with a harmonic mean of 41.8.", "Its free electrons move almost only along one direction. Such a metal often opens a gap by a Peierls distortion, which needs a larger cell or less symmetry than the relaxation allows."]}, "run_times": {"this_property": ["r²SCAN+rVV10 single point with band energies, 5 runs (10 atoms, 168 k-points): from 14 s (bands at 234 k-points) to 22 s (bands at 612 k-points) on 16 vCPUs (AMD EPYC), summing to 93 s.", "BoltzTraP2, band interpolation and Boltzmann transport, 3 runs (10 atoms, 4 bands): from 3 s (234 irreducible k-points) to 4 s (612 irreducible k-points) on 4 vCPUs (AMD EPYC), summing to 11 s.", "Together these used 26 vCPU-minutes."]}}